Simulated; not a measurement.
{"material": "amorphous SiO₂/largely crystalline HfO₂ with an oxide layer of Yb", "family": "dipole layers between amorphous silica and largely crystalline hafnia", "design": {"dopant": "Yb", "codopant": null, "share": 50}, "added_cations_1e14_per_cm2": {"Yb": 7.26}, "method": "Learned potentials made this structure. NEP89 quenched the two films, and PET-MAD relaxed them, and then, with every mass set to 25 u, melted the middle of the stack at 5000 K, held it at 3200 K for 4.5 ps, cooled it to 1400 K in 9 ps and then to 100 K, and relaxed it. r²SCAN in VASP at 420 eV (PAW, Γ point, dipole correction) then relaxed it for up to 12 steps, towards 0.12 eV/Å. Atoms tagged 0 stayed where the potentials put them, and those tagged 2 moved as one body. A threshold shift is the vacuum step of a blank, which is the same stack with a layer of HfO₂, less this stack's. The learned potential is poor for open 4f shells, so it melted Lu in place of Yb, and only the DFT relaxation tells the two apart. There Yb is trivalent, with its 4f electrons held in the core, so their levels are left out of the gap. Our DFT code has no PAW file of Eu, Gd or Yb with 4f in the core, so VASP calculated these cells. The undoped ones are our DFT code's.", "check_against_measurements": "This method missed its check: for six elements, differences between mean shifts were 0.32 V off, where 0.25 was allowed and predicting no change gives 0.44. That supports a large change's direction, and not its size. The other quantities are unchecked. No measured shift was compared for Yb.", "limits": "There is no silicon channel, gate metal or fixed charge, and the layer was put at the interface by hand. The potentials have no explicit long-range electrostatics. PET-MAD's energies favour large dipoles more than r²SCAN's do, so it probably exaggerates differences between layers. The slab's free faces can set its gap. The melt's height is fixed by an assumed volume for each oxide, which the added thickness mostly repeats.", "note": "This is one small glass. Its step scatters from glass to glass by 0.6 to 1.2 V, depending on the layer, so only the mean of many is a prediction. A state's shares are of its weight inside VASP's PAW spheres, and another division would give other shares.", "zero_of_the_shifts": "The blank only adds HfO₂ to HfO₂, which should shift nothing, yet its vacuum step lies 0.26 ± 0.05 V from that of the stack with no layer, for an unknown cause. So the zero of these shifts is unsure by about that much, and those from the blank were mostly more negative than the measured ones.", "threshold_shift_of_all_cells_V": {"mean": -0.272, "standard_error": 0.088, "cells": 127, "mean_from_the_stack_with_no_layer": -0.004}, "r2SCAN": {"vacuum_step_hafnia_less_silica_eV": -0.51, "slab_gap_eV": 4.343, "highest_filled_state_shares": {"Si": 0.0, "O": 0.93, "Hf": 0.06, "Yb": 0.01}, "lowest_empty_state_shares": {"Si": 0.0, "O": 0.15, "Hf": 0.8, "Yb": 0.05}, "threshold_shift_V": -1.323, "largest_force_left_eV_per_angstrom": 0.118, "dopants": {"Yb": {"effective_coordination_number": 5.23, "oxygen_bond_angstrom": 2.205, "share_of_its_oxygens_on_Si": 0.54, "share_of_its_oxygens_on_Hf": 0.77}}, "Si_O_Si_bridges": 35, "oxygens_on_one_Si": 26, "O_O_bonds": 0}, "structure_from_the_learned_potentials": {"cell_angstrom": [10.5, 10.5, 29.0], "elements": "Si O O O O Si O Si O O O O O O O O Si O O O O Si Si O Si Si Si Si O O O O O O O O O Si O O O Si Si O O O Si O Si Si Si Si O O Si O O O O O O O Si Si O O Si Si O Si O O Hf O O O Hf O O Hf O Hf Hf Hf O O O Hf Hf Hf O O O O O O O O O O O Hf O Hf Hf O O O Hf Hf O Hf O Hf O O O O O Hf Hf O O O O O Hf O O O O Hf Hf O Hf O O O O O O O Hf Hf Yb O O O O Yb O Yb O O Yb Yb Yb O Yb O O O O Yb", "tags": "11111001100110100000000001110111011111111100100110011011011010110000000121211111112121121212121212212222112111111121222221222111221221112222122211111111111111111111", "positions_angstrom": [[8.554, 8.986, 12.02], [6.161, 6.684, 16.178], [6.098, 10.474, 15.469], [1.432, 10.368, 9.976], [3.954, 10.341, 10.32], [8.188, 0.898, 6.745], [1.486, 5.811, 5.096], [2.57, 9.822, 11.008], [4.526, 6.084, 12.287], [5.612, 6.841, 7.092], [10.018, 4.666, 8.355], [7.88, 1.345, 13.73], [4.073, 1.916, 15.532], [2.063, 1.444, 7.716], [8.802, 9.01, 10.365], [3.98, 1.221, 5.767], [5.26, 0.381, 6.338], [0.76, 6.857, 7.411], [5.217, 0.581, 7.938], [10.128, 4.132, 5.849], [8.543, 2.496, 7.071], [6.962, 6.324, 7.891], [1.515, 7.2, 6.005], [6.756, 0.891, 5.933], [4.861, 9.972, 9.046], [5.839, 5.336, 12.84], [9.33, 1.119, 13.147], [2.598, 9.598, 13.881], [9.312, 0.175, 5.77], [9.385, 7.68, 12.568], [1.7, 3.493, 15.661], [6.709, 4.49, 11.738], [3.102, 7.544, 6.219], [8.03, 8.214, 15.27], [8.47, 3.384, 10.069], [1.314, 5.857, 12.307], [6.279, 9.452, 9.653], [9.036, 6.234, 18.816], [9.577, 1.658, 11.664], [10.397, 1.762, 9.17], [6.865, 5.509, 9.328], [7.758, 4.789, 10.51], [1.259, 4.335, 5.809], [4.125, 8.691, 8.353], [1.417, 5.891, 9.662], [7.865, 5.227, 7.025], [2.407, 1.551, 6.085], [10.314, 1.384, 14.401], [1.085, 4.207, 12.454], [0.943, 5.465, 8.232], [9.067, 4.085, 7.104], [7.747, 9.162, 9.068], [3.974, 8.655, 13.789], [0.387, 9.993, 7.635], [7.497, 7.488, 16.64], [2.22, 10.371, 15.191], [1.448, 0.438, 5.39], [7.057, 9.155, 12.459], [8.952, 5.675, 11.19], [7.754, 7.709, 8.324], [9.561, 9.983, 12.885], [8.077, 10.421, 8.09], [9.887, 2.646, 10.444], [5.449, 1.279, 16.156], [0.643, 8.482, 5.452], [5.111, 9.277, 6.013], [0.287, 9.986, 6.012], [4.492, 8.036, 6.897], [2.027, 2.975, 5.352], [0.948, 0.635, 8.636], [1.867, 4.512, 7.312], [9.973, 4.889, 18.802], [8.343, 9.764, 22.366], [10.34, 4.197, 13.532], [4.462, 9.757, 23.852], [8.06, 1.113, 18.156], [8.822, 5.796, 13.365], [3.09, 5.848, 14.811], [2.735, 2.686, 20.277], [3.537, 3.708, 14.726], [8.461, 6.296, 17.262], [4.42, 7.948, 19.662], [0.509, 1.003, 23.463], [2.916, 6.888, 13.114], [7.228, 1.015, 22.083], [8.072, 6.006, 20.112], [2.665, 4.54, 18.356], [5.76, 1.01, 23.476], [6.567, 4.579, 16.166], [3.1, 6.248, 22.372], [5.276, 1.114, 17.774], [1.654, 9.75, 23.89], [2.438, 6.436, 20.316], [4.463, 6.252, 23.854], [2.291, 1.299, 17.989], [1.655, 6.248, 23.89], [0.58, 3.589, 11.038], [6.908, 6.264, 23.904], [1.658, 2.749, 23.89], [2.741, 9.592, 20.262], [4.513, 4.508, 21.888], [0.511, 8.001, 23.467], [4.509, 1.005, 21.891], [0.51, 4.501, 23.466], [9.018, 2.97, 18.644], [9.717, 2.892, 16.671], [4.466, 2.76, 23.845], [0.212, 2.442, 19.509], [2.961, 5.939, 16.995], [1.612, 0.958, 19.793], [5.444, 9.623, 19.629], [6.418, 0.824, 19.605], [6.563, 2.504, 16.009], [6.402, 4.534, 20.004], [9.756, 1.015, 21.879], [5.451, 2.756, 19.76], [9.76, 8.009, 21.883], [4.513, 8.0, 21.894], [9.713, 9.764, 23.837], [5.759, 4.51, 23.478], [8.346, 6.264, 22.372], [8.256, 4.672, 15.043], [7.231, 8.012, 22.086], [6.909, 2.762, 23.898], [6.905, 9.762, 23.895], [8.045, 10.047, 20.2], [10.466, 4.657, 15.703], [4.482, 4.392, 16.59], [1.982, 1.0, 22.075], [9.714, 6.258, 23.845], [9.837, 7.642, 18.934], [8.344, 2.765, 22.367], [3.099, 9.751, 22.373], [7.937, 2.878, 20.307], [8.994, 9.678, 18.479], [6.878, 6.475, 13.38], [9.757, 4.512, 21.882], [1.986, 7.999, 22.082], [7.23, 4.517, 22.088], [1.982, 4.5, 22.077], [10.072, 6.492, 14.73], [9.716, 2.76, 23.839], [5.762, 8.008, 23.481], [3.098, 2.752, 22.368], [10.125, 8.653, 14.771], [5.376, 6.191, 19.649], [7.433, 8.601, 17.777], [2.278, 8.227, 11.234], [2.515, 10.482, 12.5], [1.093, 8.13, 20.087], [1.024, 5.962, 16.758], [8.38, 1.296, 15.769], [9.793, 10.15, 16.504], [2.474, 3.614, 13.005], [6.135, 8.702, 14.233], [0.397, 7.145, 10.861], [1.161, 1.377, 16.121], [3.404, 7.598, 17.977], [1.354, 4.414, 19.932], [5.45, 4.36, 14.096], [7.185, 4.194, 18.106], [0.299, 10.017, 19.322], [1.534, 8.33, 13.815], [3.863, 2.784, 18.295]]}, "structure_after_r2SCAN": {"cell_angstrom": [10.5, 10.5, 29.0], "elements": "Si O O O O Si O Si O O O O O O O O Si O O O O Si Si O Si Si Si Si O O O O O O O O O Si O O O Si Si O O O Si O Si Si Si Si O O Si O O O O O O O Si Si O O Si Si O Si O O Hf O O O Hf O O Hf O Hf Hf Hf O O O Hf Hf Hf O O O O O O O O O O O Hf O Hf Hf O O O Hf Hf O Hf O Hf O O O O O Hf Hf O O O O O Hf O O O O Hf Hf O Hf O O O O O O O Hf Hf Yb O O O O Yb O Yb O O Yb Yb Yb O Yb O O O O Yb", "tags": "11111001100110100000000001110111011111111100100110011011011010110000000121211111112121121212121212212222112111111121222221222111221221112222122211111111111111111111", "positions_angstrom": [[8.428, 9.043, 11.984], [5.839, 6.882, 15.942], [5.892, 10.658, 15.292], [1.402, 10.387, 9.972], [3.94, 10.348, 10.314], [8.188, 0.898, 6.745], [1.486, 5.811, 5.096], [2.545, 9.846, 10.989], [4.344, 6.143, 12.15], [5.612, 6.841, 7.092], [10.018, 4.666, 8.355], [7.695, 1.522, 13.522], [3.798, 2.011, 15.371], [2.063, 1.444, 7.716], [8.786, 9.046, 10.342], [3.98, 1.221, 5.767], [5.26, 0.381, 6.338], [0.76, 6.857, 7.411], [5.217, 0.581, 7.938], [10.128, 4.132, 5.849], [8.543, 2.496, 7.071], [6.962, 6.324, 7.891], [1.515, 7.2, 6.005], [6.756, 0.891, 5.933], [4.861, 9.972, 9.046], [5.658, 5.411, 12.727], [9.16, 1.212, 13.017], [2.363, 9.618, 13.83], [9.312, 0.175, 5.77], [9.242, 7.738, 12.52], [1.475, 3.605, 15.572], [6.565, 4.512, 11.685], [3.102, 7.544, 6.219], [7.805, 8.353, 15.122], [8.37, 3.4, 9.998], [1.152, 5.95, 12.247], [6.27, 9.44, 9.638], [8.66, 6.419, 18.651], [9.503, 1.61, 11.509], [10.387, 1.792, 9.095], [6.784, 5.514, 9.298], [7.65, 4.79, 10.485], [1.259, 4.335, 5.809], [4.125, 8.691, 8.353], [1.356, 5.943, 9.665], [7.865, 5.227, 7.025], [2.407, 1.551, 6.085], [10.119, 1.573, 14.255], [0.901, 4.311, 12.387], [0.943, 5.465, 8.232], [9.067, 4.085, 7.104], [7.736, 9.165, 9.054], [3.758, 8.705, 13.773], [0.387, 9.993, 7.635], [7.163, 7.674, 16.474], [1.837, 10.35, 15.124], [1.448, 0.438, 5.39], [6.91, 9.227, 12.327], [8.824, 5.706, 11.152], [7.754, 7.709, 8.324], [9.369, 10.052, 12.899], [8.077, 10.421, 8.09], [9.801, 2.667, 10.346], [5.204, 1.439, 15.998], [0.643, 8.482, 5.452], [5.111, 9.277, 6.013], [0.287, 9.986, 6.012], [4.492, 8.036, 6.897], [2.027, 2.975, 5.352], [0.948, 0.635, 8.636], [1.867, 4.512, 7.312], [9.61, 5.084, 18.614], [7.883, 9.974, 22.166], [10.157, 4.324, 13.466], [4.002, 9.967, 23.652], [7.744, 1.312, 17.973], [8.625, 5.881, 13.305], [2.87, 5.948, 14.722], [2.347, 2.872, 20.096], [3.303, 3.833, 14.644], [8.075, 6.468, 17.111], [4.076, 8.206, 19.503], [0.048, 1.212, 23.263], [2.769, 6.947, 13.018], [6.768, 1.225, 21.882], [7.683, 6.197, 19.933], [2.436, 4.727, 18.23], [5.3, 1.22, 23.276], [6.298, 4.749, 16.009], [2.64, 6.458, 22.172], [5.006, 1.297, 17.61], [1.194, 9.96, 23.69], [1.996, 6.622, 20.131], [4.003, 6.461, 23.653], [1.955, 1.449, 17.86], [1.195, 6.457, 23.69], [0.422, 3.657, 10.982], [6.448, 6.473, 23.704], [1.198, 2.958, 23.689], [2.34, 9.792, 20.085], [4.053, 4.717, 21.688], [0.051, 8.21, 23.267], [4.049, 1.215, 21.691], [0.05, 4.71, 23.266], [8.662, 3.152, 18.479], [9.465, 3.03, 16.546], [4.006, 2.969, 23.645], [-0.152, 2.646, 19.338], [2.758, 6.11, 16.884], [1.212, 1.162, 19.639], [5.081, 9.874, 19.499], [6.085, 1.06, 19.442], [6.3, 2.681, 15.838], [6.016, 4.748, 19.81], [9.296, 1.224, 21.679], [5.084, 2.973, 19.593], [9.3, 8.218, 21.683], [4.053, 8.209, 21.694], [9.253, 9.973, 23.637], [5.299, 4.72, 23.278], [7.886, 6.473, 22.172], [8.023, 4.773, 14.948], [6.771, 8.221, 21.886], [6.448, 2.971, 23.698], [6.445, 9.971, 23.695], [7.662, 10.265, 20.01], [10.262, 4.78, 15.628], [4.237, 4.511, 16.475], [1.522, 1.21, 21.875], [9.254, 6.468, 23.645], [9.441, 7.842, 18.75], [7.884, 2.974, 22.167], [2.639, 9.961, 22.173], [7.55, 3.054, 20.115], [8.625, 9.894, 18.305], [6.692, 6.564, 13.243], [9.297, 4.722, 21.682], [1.526, 8.208, 21.882], [6.77, 4.726, 21.887], [1.522, 4.709, 21.876], [9.831, 6.589, 14.689], [9.256, 2.97, 23.639], [5.301, 8.217, 23.28], [2.638, 2.961, 22.168], [9.951, 8.739, 14.742], [5.003, 6.42, 19.481], [7.078, 8.814, 17.586], [2.245, 8.254, 11.183], [2.406, 10.529, 12.464], [0.704, 8.33, 19.886], [0.827, 6.097, 16.656], [8.113, 1.494, 15.584], [9.507, 10.346, 16.364], [2.292, 3.718, 12.922], [5.934, 8.84, 14.096], [0.281, 7.231, 10.812], [0.873, 1.48, 15.999], [3.107, 7.811, 17.813], [1.016, 4.616, 19.713], [5.217, 4.482, 14.002], [6.862, 4.376, 17.944], [-0.092, 10.226, 19.164], [1.311, 8.356, 13.658], [3.519, 2.921, 18.136]]}, "run_times": ["melt and quench of 2 cells with the learned potential PET-MAD, 64 runs (164 atoms): 2,050 to 5,884 s each on 4 vCPUs (AMD EPYC, Intel Xeon).", "r²SCAN relaxation in VASP, 128 runs (164 atoms): 921 to 14,231 s each on 16 vCPUs (AMD EPYC, Intel Xeon).", "HSE06 single point in VASP, 4 runs (164 atoms): 1,206 to 1,840 s each on 16 vCPUs (AMD EPYC)."]}